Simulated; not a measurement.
{"formula": "Cu2HgSiTe4", "space_group": "I-42m", "property": "point defect", "of": {"defect": "Li on Hg's site"}, "method": {"name": "r²SCAN+rVV10 supercell at one k-point, searched from several starting structures in PBEsol, corrected for its size, and set against HSE06's band edges, with the energies of the states that are stable or nearly so from a larger supercell of 128 atoms", "program": "VASP 6.6.1, with our DFT code for the band edges and the permittivity, and pydefect 0.10.1 for the correction", "known_error": "Twenty-four acceptors' levels were 0.26 eV from measured ones on average, and mostly too deep; formation energies were 0.5 eV off for Schottky and Frenkel pairs, nearly all in halides, and a like calculation of neutral oxygen vacancies was 0.8 eV off; those tests had no larger supercell, with which 21 acceptors' error fell from 0.22 to 0.16 eV."}, "notes": ["Charges from +1 to −1 were calculated, in a supercell of 48 atoms whose images lie 11.3 Å apart. There, at one mean-value k-point, away from Γ, VASP relaxed eleven defect structures with PBEsol, and then, with r²SCAN+rVV10, the best at each charge that the defect held. A relaxation stops, often at its first step in the second functional, once it is predicted to gain under 4 meV more in the first or 8 meV in the second, and that gain is counted. One that runs out of steps may have up to 50 meV left. The size correction (after Kumagai and Oba) uses a static permittivity of 13.5 to 16.0 by axis, from our DFT code's perturbation theory with r²SCAN. That functional gives this crystal a direct gap of only 0.36 eV, so the permittivity is a rough one, from a coarse k-mesh that avoids the points of high symmetry.", "Only the nearest neighbours are listed, so longer bonds may be left out.", "The remaining notes are on the crystal's structure and ground state.", "The ground state's two gaps alone don't show whether spin–orbit coupling has inverted the bands.", "r²SCAN+rVV10 puts Cu's and Ag's filled d levels too high, so such a compound's gap is typically 0.6 to 1.1 eV too narrow, and can close.", "With spin–orbit coupling a gap in r²SCAN+rVV10 is usually too narrow, unless the bands are inverted, so it needn't be nearer the real one than the gap without."], "structure": {"cell": {"a": 6.116, "c": 11.78}, "sites": [["Cu", "4d", 0, 0.5, 0.25], ["Hg", "2a", 0, 0, 0], ["Si", "2b", 0, 0, 0.5], ["Te", "8i", 0.2295, 0.2295, 0.3646]], "relaxed_in": "r²SCAN+rVV10", "starting_structure": "a calculated one from the Materials Project"}, "values": {"host_band_gap_eV": 0.84, "stable_charges": [0, -1], "transition_levels": [{"charges": "0/-1", "above_valence_band_eV": 0.02, "below_conduction_band_eV": 0.82, "kind": "shallow acceptor"}], "formation_energy_with_fermi_level_at_valence_band_top_eV": {"0": 0.48, "-1": 0.51}, "formation_energy_with_fermi_level_in_mid_gap_eV": 0.08, "growth_for_these_energies": {"favours_the_defect": "most", "chemical_potentials_from_elements_at_0_K_eV": {"Li": -1.7, "Hg": -0.19}, "in_equilibrium_with": ["solid Cu₃SiTe₄ from Alexandria", "solid Hg₂SiTe₄ (structure by analogy)", "solid Li₂Te from the Materials Project", "solid LiSiTe₂ (structure by analogy)"]}}, "ground_state": {"method": "r²SCAN+rVV10", "program": "our DFT code", "energy_above_hull_meV_per_atom": 0, "magnetic_order": "none"}, "notes_on_the_results": {"notes": ["Aligned by the mean electrostatic potential, HSE06's valence-band top lies 0.41 eV below r²SCAN+rVV10's, and its conduction-band bottom 0.14 eV above r²SCAN+rVV10's, whose gap is 0.30 eV with the supercell's settings. These values leave out spin–orbit coupling, which narrows the ground state's gap by 0.16 eV. Unless it is said below, a deep level stays put while those edges move, so its depth changes by that edge's shift.", "With r²SCAN+rVV10, VASP also relaxed the states that are stable or nearly so in a larger supercell, of 128 atoms whose images lie 17.0 Å apart, and corrected them likewise. That changed their energies by +0.04 eV at −1. The results include those changes, while the structures and any other state's energy are the first cell's. Counting from the valence-band top, the first cell alone gave (0/−1) shallow, about 0.024 eV from the valence-band top by a hydrogen-like model.", "The level (0/−1) is shallow: no deeper state of its hole was found by a search that began in PBEsol, and a hydrogen-like model with a calculated band mass of 0.4 free-electron masses binds it by roughly 0.024 eV.", "At a charge of −1, it has 4 Te at 2.75 Å, where Hg had 4 Te at 2.83 Å.", "With the Fermi level less than 0.34 eV below the conduction-band bottom its energy is below zero, so it would form until it had pushed the Fermi level back."]}, "run_times": {"this_property": ["Our DFT code, r²SCAN single point, 2 runs (8 atoms): 7 s (75 k-points) and 16 s (200 k-points) on 4 vCPUs (AMD EPYC).", "Our DFT code, r²SCAN single point with band energies, 4 runs (8 atoms, 5×5×5 k-mesh): from 11 s (bands at 3 k-points) to 19 s (bands at 70 k-points) on 4 vCPUs (AMD EPYC), summing to 55 s.", "Our DFT code, HSE06 single point with band energies (8 atoms, 75 k-points, bands at 2 k-points): 59 s on 16 vCPUs (AMD EPYC).", "Our DFT code, HSE06 single point (8 atoms, 75 k-points): 40 s on 16 vCPUs (AMD EPYC).", "Our DFT code, r²SCAN DFPT permittivity and Born charges with their ground state (8 atoms, 75 k-points): 3.9 min on 16 vCPUs (AMD EPYC).", "Our DFT code, r²SCAN DFPT Γ-point phonons with their ground state (8 atoms, 75 k-points): 12 min on 16 vCPUs (AMD EPYC).", "pydefect, finite-size charge corrections, 11 runs: 2 to 4 s each on 4 vCPUs (AMD EPYC), summing to 31 s.", "Its runs, timed or not, include those on the perfect crystal, and any on an element, but not those behind its hull of competing phases."]}}